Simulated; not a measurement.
{"formula": "MgAu12In3", "space_group": "P4/mmm", "property": "Bader charges", "method": {"name": "r²SCAN, with Bader's analysis of the density", "program": "our DFT code", "known_error": "In our tests on over 100 crystals, our DFT code's and VASP's mean charges of an element differed by 0.01 e in the median, and by about 0.3 e at most, in perchlorates, where our DFT code's match a calculation with all the electrons."}, "notes": ["Sites are numbered by element in the order of the structure's list, and are given only where an element's atoms differ by 0.05 e or more.", "A Bader charge is not an oxidation state: in a salt it's usually smaller, and in an alloy it also counts how the atoms share the space.", "Our own script averages the atoms' charges, and gives any maximum of the density on a bond between two like atoms of a non-metal or metalloid to those atoms.", "Electrons between the atoms, as in an electride, count as an atom's unless the density has a maximum there.", "The values leave out spin–orbit coupling."], "values": {"mean_charges_e": {"Mg": 1.65, "Au": -0.36, "In": 0.9}, "charges_of_unlike_sites_e": {"Au1": -0.46, "Au2": -0.31, "Au3": -0.32, "Au4": -0.44, "Au5": -0.3}, "mean_basin_volumes_Å3": {"Mg": 5.6, "Au": 19.8, "In": 15.5}}, "structure": {"cell": {"a": 4.177, "c": 16.63}, "sites": [["Mg", "1a", 0, 0, 0], ["Au", "1c", 0.5, 0.5, 0], ["Au", "1d", 0.5, 0.5, 0.5], ["Au", "2h", 0.5, 0.5, 0.2463], ["Au", "4i", 0, 0.5, 0.1197], ["Au", "4i", 0, 0.5, 0.3734], ["In", "1b", 0, 0, 0.5], ["In", "2g", 0, 0, 0.2469]], "relaxed_in": "r²SCAN", "starting_structure": "a calculated one from the Alexandria database"}, "ground_state": {"method": "r²SCAN", "program": "our DFT code", "energy_above_hull_meV_per_atom": 27, "magnetic_order": "none"}, "run_times": {"this_property": ["Our DFT code, r²SCAN single point with Bader charges (16 atoms, 726 k-points): 18 s on 16 vCPUs (AMD EPYC)."]}}